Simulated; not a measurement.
{"formula": "C8H8N18O8", "space_group": "P-1", "property": "band gap under pressure", "method": {"name": "r²SCAN+rVV10, from cells of slightly less and more volume with the shape and atoms relaxed, at 0 K", "program": "dft", "known_error": "In our tests of r²SCAN on nine mostly stiff crystals without moments, the gap's dE/d ln V was on average 1.0 eV from the measured one and its dE/dP 7 meV per GPa, though a soft crystal's error per GPa can be many times that."}, "notes": ["Its molecules, chains or layers are only weakly bound to one another, so the modulus, and any slope per GPa, is rough."], "caution": "Some of these results are doubtful; see the notes after them.", "structure": {"cell": {"a": 7.411, "b": 7.641, "c": 7.954, "alpha": 75.36, "beta": 76, "gamma": 74.8}, "sites": [["C", "2i", 0.0117, 0.4642, 0.4218], ["C", "2i", 0.1117, 0.3268, 0.2147], ["C", "2i", 0.2656, 0.9012, 0.5749], ["C", "2i", 0.3593, 0.7671, 0.3618], ["H", "2i", 0.0276, 0.0595, 0.6844], ["H", "2i", 0.2103, 0.9922, 0.8058], ["H", "2i", 0.2635, 0.4226, 0.6496], ["H", "2i", 0.4656, 0.2171, 0.3364], ["O", "2i", 0.1781, 0.1828, 0.9813], ["O", "2i", 0.2256, 0.761, 0.1346], ["O", "2i", 0.399, 0.1421, 0.1328], ["O", "2i", 0.5037, 0.5819, 0.1625], ["N", "2i", 0.0646, 0.5916, 0.8073], ["N", "2i", 0.1264, 0.5029, 0.6735], ["N", "2i", 0.1673, 0.3554, 0.3517], ["N", "2i", 0.167, 1.0058, 0.6913], ["N", "2i", 0.2068, 0.8808, 0.4352], ["N", "2i", 0.2381, 0.2092, 0.1006], ["N", "2i", 0.3639, 0.699, 0.2077], ["N", "2i", 0.4469, 0.8013, 0.5763], ["N", "2i", 0.4922, 0.2864, 0.5608]], "relaxed_in": "r²SCAN+rVV10", "starting_structure": "a measured one from the Crystallography Open Database"}, "values": {"gap_slope_with_pressure_meV_per_GPa": -60.0, "gap_slope_with_log_volume_eV": 1.05, "least_direct_gap_slope_with_log_volume_eV": 0.9, "hydrostatic_bulk_modulus_GPa": 17.5}, "ground_state": {"method": "r²SCAN+rVV10", "program": "dft", "energy_above_hull_meV_per_atom": 479, "band_gap_eV": 1.9, "magnetic_order": "none"}, "notes_on_the_results": {"notes": ["With 2% less and more volume (steps of 0.02 in ln V), and the shape and atoms relaxed, the pressure changes by +0.38 and −0.32 GPa, which is a bulk modulus of 17.5 GPa. Each 1% of volume changes a by 0.43%, b by 0.75% and c by 0.04%, and the angles too.", "The r²SCAN+rVV10 gap changes by −21 meV when squeezed and by +21 meV when stretched, so dE/d ln V is 1.05 eV and dE/dP is −60.0 meV per GPa.", "The least direct gap changes by −18 meV when squeezed and by +19 meV when stretched, so its dE/d ln V is 0.90 eV and its dE/dP is −51.6 meV per GPa.", "A slope of under 1 eV in the volume is within the method's error, so even its sign is unsure.", "The remaining notes are on the crystal's structure and ground state.", "In our tests on crystals of molecules, so narrow a gap in r²SCAN+rVV10 was typically 25 to 40% narrower than HSE06's, which may itself be too narrow."]}, "run_times": {"this_property": ["r²SCAN+rVV10 relaxation in a fixed cell, 11 runs (42 atoms, 96 k-points): from 22 s (5 steps) to 70 s (8 steps) on 16 vCPUs, summing to 6.9 min.", "r²SCAN+rVV10 single point with band energies, 3 runs (42 atoms, 3×3×3 k-mesh): from 10 s (bands at 78 k-points) to 11 s (bands at 50 k-points) on 16 vCPUs, summing to 31 s.", "Together these used 2.0 vCPU-hours."]}}